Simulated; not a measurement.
{"formula": "Ba2CaMoO6", "space_group": "Fm-3m", "property": "Bader charges", "method": {"name": "r²SCAN, with Bader's analysis of the density", "program": "our DFT code", "known_error": "In our tests on over 100 crystals, our DFT code's and VASP's mean charges of an element differed by 0.01 e in the median, and by about 0.3 e at most, in perchlorates, where our DFT code's match a calculation with all the electrons."}, "notes": ["A Bader charge is not an oxidation state: in a salt it's usually smaller, and in an alloy it also counts how the atoms share the space.", "Our own script averages the atoms' charges, and gives any maximum of the density on a bond between two like atoms of a non-metal or metalloid to those atoms.", "The remaining notes are on the crystal's structure and ground state.", "The gap in r²SCAN is typically 20 to 30% too narrow, by our tests."], "structure": {"cell": {"a": 8.391}, "sites": [["Ba", "8c", 0.25, 0.25, 0.25], ["Ca", "4a", 0, 0, 0], ["Mo", "4b", 0.5, 0.5, 0.5], ["O", "24e", 0.2712, 0, 0]], "relaxed_in": "r²SCAN", "starting_structure": "a measured one from the Crystallography Open Database"}, "values": {"mean_charges_e": {"Ba": 1.61, "Ca": 1.56, "Mo": 2.88, "O": -1.28}, "mean_basin_volumes_Å3": {"Ba": 23.1, "Ca": 10.7, "Mo": 8.2, "O": 13.8}}, "ground_state": {"method": "r²SCAN", "program": "our DFT code", "energy_above_hull_meV_per_atom": 0, "magnetic_order": "none"}, "run_times": {"this_property": ["Our DFT code, r²SCAN single point with Bader charges (10 atoms, 7×7×7 k-mesh): 5 s on 4 vCPUs (AMD EPYC)."]}}